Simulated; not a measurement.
{"formula": "Sr2ThS4", "space_group": "Pbam", "property": "Bader charges", "method": {"name": "r²SCAN+rVV10, with Bader's analysis of the density", "program": "our DFT code", "known_error": "In our tests on over 100 crystals, our DFT code's and VASP's mean charges of an element differed by 0.01 e in the median, and by about 0.3 e at most, in perchlorates, where our DFT code's match a calculation with all the electrons."}, "notes": ["A Bader charge is not an oxidation state: in a salt it's usually smaller, and in an alloy it also counts how the atoms share the space.", "Our own script averages the atoms' charges, and gives any maximum of the density on a bond between two like atoms of a non-metal or metalloid to those atoms.", "The values leave out spin–orbit coupling.", "The remaining notes are on the crystal's structure and ground state.", "The gap in r²SCAN+rVV10 is typically 20 to 30% too narrow, by our tests."], "structure": {"cell": {"a": 7.37, "b": 12.213, "c": 4.275}, "sites": [["Sr", "4g", 0.0821, 0.3162, 0], ["Th", "2b", 0, 0, 0.5], ["S", "4g", 0.2378, 0.046, 0], ["S", "4h", 0.1383, 0.7918, 0.5]], "relaxed_in": "r²SCAN+rVV10", "starting_structure": "a calculated one from the Alexandria database"}, "values": {"mean_charges_e": {"Sr": 1.54, "Th": 2.39, "S": -1.37}, "mean_basin_volumes_Å3": {"Sr": 19.3, "Th": 20.9, "S": 33.2}}, "ground_state": {"method": "r²SCAN+rVV10", "program": "our DFT code", "energy_above_hull_meV_per_atom": 37, "magnetic_order": "none"}, "run_times": {"this_property": ["Our DFT code, r²SCAN+rVV10 single point with Bader charges (14 atoms, 135 k-points): 15 s on 16 vCPUs (Intel Xeon)."]}}